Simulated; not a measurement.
{"formula": "InGaSe3", "space_group": "Cc", "property": "band gap", "method": {"name": "HSE06, without phonons or spin–orbit coupling, but for the values that name the coupling", "program": "dft", "known_error": "In our tests on 150 semiconductors to which it gave 1 to 4 eV, HSE06 missed the measured gap by 0.3 eV on average, and was up to about 1 eV too narrow in ionic ones."}, "values": {"band_gap_eV": 1.76, "gap_type": "direct", "valence_top_at": "Γ", "conduction_bottom_at": "Γ", "least_direct_gap_eV": 1.76, "band_gap_with_spin_orbit_eV": 1.72}, "structure": {"cell": {"a": 6.913, "b": 11.931, "c": 6.947, "beta": 110.93}, "sites": [["In", "4a", 0, 0.0896, 0], ["Ga", "4a", 0.0278, 0.253, 0.4988], ["Se", "4a", 0.1101, 0.4147, 0.3536], ["Se", "4a", 0.1479, 0.269, 0.8776], ["Se", "4a", 0.1769, 0.0862, 0.4027]], "relaxed_in": "r²SCAN+rVV10", "starting_structure": "a calculated one from the Open Quantum Materials Database"}, "ground_state": {"method": "r²SCAN+rVV10", "program": "dft", "energy_above_hull_meV_per_atom": 17, "band_gap_eV": 1.28, "magnetic_order": "none"}, "notes_on_the_results": {"notes": ["The gap with spin–orbit coupling is HSE06's, less the 0.04 eV that the coupling takes from the gap in r²SCAN on this structure.", "The remaining notes are on the crystal's structure and ground state.", "The crystal lies 17 meV per atom above another structure of this formula, one from the Materials Project in space group P6_1."]}, "run_times": {"this_property": ["HSE06 single point with band energies (10 atoms, 63 k-points, bands at 5 k-points): 44 s on 16 vCPUs (AMD EPYC).", "r²SCAN single point, 2 runs (10 atoms): 10 s (32 k-points) and 26 s (160 k-points) on 4 vCPUs (AMD EPYC).", "r²SCAN single point with band energies, 2 runs (10 atoms, 32 k-points): 9 s (bands at 5 k-points) and 24 s (bands at 68 k-points) on 4 vCPUs (AMD EPYC).", "r²SCAN+SOC single point with band energies (10 atoms, 32 k-points, with a search for the band edges over many further k-points): 45 s on 16 vCPUs (AMD EPYC).", "Together these used 28 vCPU-minutes.", "Of these, the runs added for a study of the band edges with spin–orbit coupling (methods run: r²SCAN, r²SCAN+SOC) used 17 vCPU-minutes.", "A calculation may also rest on runs that weren't added for it."]}}